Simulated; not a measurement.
{"formula": "C2H8Cl2CuN4", "space_group": "C2/c", "property": "refractive index and optical absorption", "method": {"name": "r²SCAN+rVV10 by independent particles, moved to HSE06's gap, without excitons, local fields, phonons or spin–orbit coupling", "program": "dft", "known_error": "We have no test on magnets, and in our tests on 54 other crystals with direct gaps over 1.2 eV, it missed the refractive index measured below the gap by 3% on average."}, "notes": ["The onsets share the error of HSE06's gap. In our tests on 44 magnetic insulators of 3d metals, HSE06 missed the measured gap, mostly an edge of absorption, by 0.7 eV on average, and was usually too wide.", "Coordinates of k are in the reciprocal axes of the conventional cell.", "The remaining notes are on the crystal's structure and ground state.", "r²SCAN makes azides too stable beside N₂. So an azide can seem stable though the real one would release energy by giving off N₂.", "r²SCAN binds monovalent Cu in halides too weakly against divalent Cu and the metal, by 0.3 to 0.5 eV for each Cu atom in our tests against measurement. So it makes the real CuCl, CuBr and CuI unstable, and halides with less Cu too stable.", "Without a U, the gap in r²SCAN+rVV10 of a compound with moments on an open d shell can be several times too narrow.", "r²SCAN+rVV10 can choose the wrong magnetic order, or give one to a crystal that really has none."], "caution": "Some of these results are doubtful; see the notes after them.", "structure": {"cell": {"a": 14.855, "b": 10.998, "c": 10.571, "beta": 120.42}, "sites": [["Cu", "8f", 0.0349, 0.1067, 0.4346], ["C", "8f", 0.1516, 0.4791, 0.8155], ["C", "8f", 0.235, 0.3637, 0.2401], ["N", "8f", 0.0425, 0.0746, 0.9604], ["N", "8f", 0.0827, 0.148, 0.9189], ["N", "8f", 0.1212, 0.2165, 0.8801], ["N", "8f", 0.1752, 0.3902, 0.3142], ["H", "8f", 0.1051, 0.469, 0.8678], ["H", "8f", 0.1088, 0.4455, 0.7033], ["H", "8f", 0.1063, 0.3419, 0.2621], ["H", "8f", 0.1871, 0.3881, 0.1249], ["H", "8f", 0.1938, 0.0822, 0.7096], ["H", "8f", 0.2248, 0.4299, 0.8777], ["H", "8f", 0.2159, 0.3598, 0.4208], ["H", "8f", 0.2538, 0.2674, 0.2516], ["Cl", "8f", 0.0385, 0.31, 0.4629], ["Cl", "8f", 0.1441, 0.1049, 0.3439]], "relaxed_in": "r²SCAN+rVV10", "starting_structure": "a measured one from the Crystallography Open Database"}, "values": {"refractive_index_at_long_wavelengths": 1.76, "electronic_permittivity": 3.08, "refractive_index_at_589_nm": 1.82, "refractive_index_at_589_nm_by_polarisation": {"at 56° from c": 1.59, "along b": 1.91, "at 26° from a": 1.93}, "birefringence_at_long_wavelengths": 0.277, "birefringence_at_589_nm": 0.341, "abbe_number": 12, "onset_of_direct_absorption_at_1_per_μm_eV": 3.08, "onset_above_band_gap_eV": 0.01, "onset_of_direct_absorption_at_10_per_μm_eV": 3.08, "direct_absorption_at_589_nm_per_μm": 0, "efficiency_of_an_ideal_solar_cell_0.5_μm_thick_by_direct_absorption_percent": 2.7}, "ground_state": {"method": "r²SCAN+rVV10", "program": "dft", "energy_above_hull_meV_per_atom": 278, "magnetic_order": "antiferromagnetic"}, "notes_on_the_results": {"notes": ["Every transition is moved up by 1.70 eV, which makes the least direct gap 3.08 eV, as in HSE06. That is also its band gap, to within 0.02 eV.", "The transition across r²SCAN+rVV10's least direct gap, at the zone-boundary point k = (1, 0, −0.5), is weak: its Kane energy 2|p|²/m is 0.07 eV, as a mean over polarisations. Several states lie at each end, and the Kane energy is summed over those at one end. The first transition at that point whose mean Kane energy is 1 eV or more lies 3.02 eV higher. But absorption is strong just above that gap, so the transition across the least direct gap doesn't describe the edge.", "Some polarisation reaches 1 per μm at 3.08 eV, and at 6.00 eV all of them do, a spread of 2.92 eV. The first polarisation lies along b and the last at 52° from c, 90° apart. In between, the strongest absorption falls back to 0.00 per μm, at 3.65 eV.", "Up to 10 eV, the mean ε₂, smoothed by 0.1 eV, has 5 peaks, of which the lowest in energy and the most prominent are 1.1 at 4.2 eV, 2.5 at 4.7 eV, 2.2 at 6.0 eV and 2.7 at 6.8 eV.", "Sunlight (AM1.5G) offers 1.5 mA/cm² above the band gap of 3.06 eV, of which a film 500 nm thick on a mirror, with no reflection at its front, absorbs 1.1. With only the radiative loss of a perfect absorber with that gap, a film's efficiency would be 2.7%. That is as uncertain as the absorption near the edge.", "The shift exceeds the gap that it corrects, so the strength of the absorption near the edge is uncertain. Where that absorption is strong, the index is uncertain too, even at long wavelengths. In a magnet one shift for all transitions is crude, and those within an ion's own shell, which colour many such crystals, are missing. Local fields would lower the index and the absorption most for light polarised perpendicular to its chains.", "The remaining notes are on the crystal's structure and ground state.", "Its volume ends 6% smaller than in the measured structure from which it began. The calculation leaves out thermal and zero-point expansion."]}, "run_times": {"this_property": ["HSE06 single point with band energies (68 atoms, 12 k-points, bands at 4 k-points, spin-polarised): 1.8 min on 32 vCPUs (AMD EPYC).", "r²SCAN+rVV10 single point with independent-particle optics (68 atoms, 60 k-points, 311 bands, k·p interpolation between the k-points, spin-polarised): 4.8 min on 16 vCPUs (AMD EPYC).", "r²SCAN+rVV10 single point with independent-particle optics (68 atoms, 60 k-points, 1 k-point for the optics, 83 empty bands, spin-polarised): 3.2 min on 16 vCPUs (AMD EPYC).", "Together these used 3.1 vCPU-hours."]}}